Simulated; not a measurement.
{"formula": "LiPtAl2", "space_group": "Fm-3m", "property": "Bader charges", "method": {"name": "r²SCAN, with Bader's analysis of the density", "program": "our DFT code", "known_error": "In our tests on over 100 crystals, our DFT code's and VASP's mean charges of an element differed by 0.01 e in the median, and by about 0.3 e at most, in perchlorates, where our DFT code's match a calculation with all the electrons."}, "notes": ["A Bader charge is not an oxidation state: in a salt it's usually smaller, and in an alloy it also counts how the atoms share the space.", "Our own script averages the atoms' charges, and gives any maximum of the density on a bond between two like atoms of a non-metal or metalloid to those atoms.", "Electrons between the atoms, as in an electride, count as an atom's unless the density has a maximum there.", "The values leave out spin–orbit coupling."], "structure": {"cell": {"a": 6.047}, "sites": [["Li", "4a", 0, 0, 0], ["Pt", "4b", 0.5, 0.5, 0.5], ["Al", "8c", 0.25, 0.25, 0.25]], "relaxed_in": "r²SCAN", "starting_structure": "a measured one from the Crystallography Open Database"}, "values": {"mean_charges_e": {"Li": 0.84, "Pt": -4.44, "Al": 1.8}, "mean_basin_volumes_Å3": {"Li": 3.1, "Pt": 37.5, "Al": 7.4}}, "ground_state": {"method": "r²SCAN", "program": "our DFT code", "energy_above_hull_meV_per_atom": 0, "magnetic_order": "none"}, "run_times": {"this_property": ["Our DFT code, r²SCAN single point with Bader charges (4 atoms, 16×16×16 k-mesh): 6 s on 4 vCPUs (AMD EPYC)."]}}